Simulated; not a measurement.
{"formula": "Ba3HfF10", "space_group": "Cmcm", "property": "point defect", "of": {"defect": "S on F's site", "site": ["F", "8g", 0.1621, 0.5961, 0.25]}, "method": {"name": "HSE06 supercell at one k-point, with the atoms held where r²SCAN left them after a search in PBEsol, and corrected for its size", "program": "VASP 6.6.1, with our DFT code for the band gap and the permittivities, and pydefect 0.10.1 for the correction"}, "notes": ["The remaining notes are on the crystal's structure and ground state.", "The gap of a halide in r²SCAN is typically 25 to 35% too narrow, by our tests."], "caution": "Some of these results are doubtful; see the notes after them.", "values": {"host_band_gap_eV": 8.95, "stable_charges": [3, 2, 1, 0, -1], "further_charges_may_be_stable": true, "transition_levels": [{"charges": "+3/+2", "above_valence_band_eV": 2.71, "below_conduction_band_eV": 6.24}, {"charges": "+2/+1", "above_valence_band_eV": 2.79, "below_conduction_band_eV": 6.16}, {"charges": "+1/0", "above_valence_band_eV": 3.79, "below_conduction_band_eV": 5.16}, {"charges": "0/-1", "above_valence_band_eV": 4.39, "below_conduction_band_eV": 4.56}]}, "structure": {"cell": {"a": 10.964, "b": 13.302, "c": 6.084}, "sites": [["Ba", "4c", 0, 0.1117, 0.25], ["Ba", "8g", 0.2133, 0.3884, 0.25], ["Hf", "4c", 0, 0.68, 0.25], ["F", "8e", 0.1387, 0, 0], ["F", "8f", 0, 0.3976, 0.0394], ["F", "8g", 0.1621, 0.5961, 0.25], ["F", "16h", 0.1165, 0.2315, 0.5412]], "relaxed_in": "r²SCAN", "starting_structure": "a guess, made by putting other elements into another crystal's structure, and relaxing or resizing it with learned potentials"}, "ground_state": {"method": "r²SCAN", "program": "our DFT code", "energy_above_hull_meV_per_atom": 4, "magnetic_order": "none"}, "notes_on_the_results": {"notes": ["Charges from +3 to −1 were calculated, in a supercell of 56 atoms whose images lie 10.6 Å apart. There, at one mean-value k-point, away from Γ, VASP relaxed 18 defect structures with PBEsol, and then, with r²SCAN, the best at each charge that the defect held. A relaxation stops, often at its first step in the second functional, once it is predicted to gain under 4 meV more in the first or 8 meV in the second, and that gain is counted. One that runs out of steps may have up to 50 meV left. The size correction (after Kumagai and Oba) uses a static permittivity of 8.1 to 13.9 by axis. Of three sites it is on the one that is lowest at a charge of −1, by 0.20 and 0.92 eV in PBEsol. Its other charges were started only there, and on another site its levels may differ. Of the four sites that F has, only three were calculated.", "VASP then ran HSE06 on five of the defect's structures and on the perfect cell, with the atoms held. Those are the states that were stable in r²SCAN or might become so, and the hybrid hasn't tested any other charge. The valence-band top is the perfect cell's highest level, moved by r²SCAN's step from its k-point to the true top, and the gap of 9.0 eV is HSE06's by our DFT code. These values leave out spin–orbit coupling, which hardly changes the ground state's gap.", "As the Fermi level rises through the gap, the defect's charge goes from +3 to +2, then +1, then 0, then −1. (+3/+2) lies 2.71 eV above the valence-band top and 6.24 eV below the conduction-band bottom. (+2/+1) lies 2.79 eV above the valence-band top and 6.16 eV below the conduction-band bottom. (+1/0) lies 3.79 eV above the valence-band top and 5.16 eV below the conduction-band bottom. (0/−1) lies 4.39 eV above the valence-band top and 4.56 eV below the conduction-band bottom.", "Counting from the valence-band top, the study from r²SCAN's energies, in the same gap, has (+3/+2) at 2.55 eV; (+2/+1) at 2.77 eV; (+1/0) at 3.56 eV; (0/−1) at 4.43 eV.", "At a charge of −1, it has 1 Hf at 2.44 Å, 4 F at 2.78 to 2.95 Å and 4 Ba at 3.05 to 3.27 Å, where F had 1 Hf at 2.10 Å, 4 F at 2.50 to 2.95 Å and 3 Ba at 2.82 to 3.10 Å, and lies 0.5 Å off the site, and 2 F atoms have moved 1.2 to 1.5 Å off their sites. At a charge of 0, with one unpaired electron and 79% of the atoms' spin on one S, it has 1 Hf at 2.55 Å, 6 F at 2.55 to 3.09 Å and 5 Ba at 3.24 to 3.50 Å, where F had 1 Hf at 2.10 Å, 5 F at 2.50 to 2.95 Å and 3 Ba at 2.82 to 3.10 Å, and lies 0.6 Å off the site, and one F atom has moved 1.5 Å off its site. At a charge of +1, it has 2 F at 1.85 to 2.10 Å, where F had 1 Hf at 2.10 Å, 2 F at 2.50 Å and 1 Ba at 2.82 Å (of which 1 Ba is now 3.53 Å away, 1 Hf is now 2.61 Å away and 2 F are now 2.90 to 2.96 Å away), and lies 0.9 Å off the site, and 2 F atoms have moved 1.2 Å off their sites. At a charge of +2, with one unpaired electron and 70% of the atoms' spin on one S, it has 2 F at 1.79 to 2.01 Å and 1 Ba at 2.94 Å, where F had 1 Hf at 2.10 Å, 2 F at 2.50 Å and 1 Ba at 2.82 Å (of which 1 Hf is now 3.30 Å away and 1 F is now 2.96 Å away), and lies 1.1 Å off the site, and one F atom has moved 1.4 Å towards the defect's site. At a charge of +3, it has 4 F at 1.69 to 2.38 Å and 1 Ba at 2.97 Å, where F had 1 Hf at 2.10 Å, 2 F at 2.50 Å and 1 Ba at 2.82 Å (of which 1 Hf is now 3.15 Å away), and lies 0.9 Å off the site, and one F atom has moved 1.3 Å towards the defect's site.", "At a charge of +3, HSE06 leaves a force of 0.8 eV/Å, net of any in the perfect cell, on an atom, so that state might gain up to some tenths of an eV by relaxing.", "No charge more positive than +3 was calculated, though it may reach one, so a level may be missing. Only the nearest neighbours are listed, so longer bonds may be left out.", "The charge +2 is stable by only 0.04 eV, which is within this method's error, so it may not be stable at all. HSE06 often makes so wide a gap too narrow, by a few tenths of an eV or, in the widest, by over 2 eV, so levels may lie further from one edge or both than is given, and one just inside the true gap may be missed."], "on_the_method": {"known_error": "Only two deep acceptors' levels were checked, which were 0.06 and 0.13 eV deeper than measured."}}, "run_times": {"this_property": ["Our DFT code, r²SCAN single point (28 atoms, 24 k-points): 13 s on 4 vCPUs (AMD EPYC).", "Our DFT code, HSE06 single point with band energies (28 atoms, 3×3×3 k-mesh, bands at 1 k-point): 2.8 min on 16 vCPUs (AMD EPYC).", "Our DFT code, r²SCAN single point with band energies (28 atoms, 54 k-points, bands at 4 k-points): 26 s on 4 vCPUs (AMD EPYC).", "Our DFT code, r²SCAN DFPT Γ-point phonons, permittivity and Born charges with their ground state (28 atoms, 24 k-points, further k-points of its own for the field's response): 64 s on 16 vCPUs (AMD EPYC).", "pydefect, finite-size charge corrections, 23 runs: 2 to 4 s each on 4 vCPUs (AMD EPYC), summing to 61 s.", "Its runs, timed or not, include those on the perfect crystal, and the semilocal search for the defect's structures."]}}